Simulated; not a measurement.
{"formula": "La2CoAuC", "space_group": "P4/mmm", "property": "Bader charges", "method": {"name": "r²SCAN, with Bader's analysis of the density", "program": "our DFT code", "known_error": "In our tests on over 100 crystals, our DFT code's and VASP's mean charges of an element differed by 0.01 e in the median, and by about 0.3 e at most, in perchlorates, where our DFT code's match a calculation with all the electrons."}, "notes": ["A Bader charge is not an oxidation state: in a salt it's usually smaller, and in an alloy it also counts how the atoms share the space.", "Our own script averages the atoms' charges, and gives any maximum of the density on a bond between two like atoms of a non-metal or metalloid to those atoms.", "Electrons between the atoms, as in an electride, count as an atom's unless the density has a maximum there.", "The values leave out spin–orbit coupling.", "The remaining notes are on the crystal's structure and ground state.", "r²SCAN puts the magnetic metals Cr, Fe and Co too low in energy beside many of their compounds, so one that has been made can seem unstable, most of all where that element is among its competing phases.", "r²SCAN can give a metal moments that are too large, or that the real one lacks, and can choose the wrong order."], "structure": {"cell": {"a": 5.383, "c": 3.655}, "sites": [["La", "2e", 0, 0.5, 0.5], ["Co", "1a", 0, 0, 0], ["Au", "1c", 0.5, 0.5, 0], ["C", "1b", 0, 0, 0.5]], "relaxed_in": "r²SCAN", "starting_structure": "a calculated one from the Alexandria database"}, "values": {"mean_charges_e": {"La": 1.54, "Co": -0.12, "Au": -1.4, "C": -1.56}, "mean_basin_volumes_Å3": {"La": 21.8, "Co": 17.5, "Au": 30.9, "C": 13.9}}, "ground_state": {"method": "r²SCAN", "program": "our DFT code", "energy_above_hull_meV_per_atom": 21, "magnetic_order": "antiferromagnetic"}, "run_times": {"this_property": ["Our DFT code, r²SCAN single point with Bader charges (10 atoms, 512 k-points, spin-polarised): 26 s on 16 vCPUs (AMD EPYC)."]}}